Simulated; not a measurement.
{"formula": "GeSi", "space_group": "F-43m", "property": "a dopant's or impurity's charge states, levels and formation energy", "of": {"defect": "interstitial Mg"}, "series": ["Guests between the atoms in GeSi (F-43m)", "Mg between the atoms in different crystals"], "results": {"r²SCAN": {"method": {"name": "r²SCAN supercell at one k-point, searched from several starting structures in PBEsol, corrected for its size, and set against HSE06's band edges, with the energies of the states that are stable or nearly so from a larger supercell of 128 atoms at four k-points", "program": "VASP 6.6.1 for the supercells and the alignment of the band edges, and our DFT code for the host's permittivities, gap in HSE06 and competing phases, with our own scripts for the search, the relaxations and the size correction", "known_error": "As it's run here, against 10 measured levels of interstitials (all in Si or Ge), this method was 0.08 eV off on average, or 7% of the gap (18% at worst), where guessing mid-gap is 27% off. Any that it didn't find in the gap (2) count as at its edge. That passed our mark. The tests of the method as it's run here weren't blind: the calculation, and our rules for which values count, were refined after results on those cases had been seen, though nothing was fitted to them. Formation energies were checked only for 8 interstitial 3d metals in Si, and were 0.43 eV (16%) from measured ones on average, and mostly too low.", "formation_energies": "They are VASP's, all lowered by 0.01 eV, which is our DFT code's difference from it on single points at a charge of +2, each with its own elements. That is because VASP's PAW files here are lighter."}, "values": {"host_band_gap_in_HSE06_eV": 1.09, "stable_charges": [2, 1], "further_charges_may_be_stable": true, "transition_levels": [{"charges": "+2/+1", "above_valence_band_eV": null, "below_conduction_band_eV": null}], "formation_energy_with_fermi_level_at_valence_band_top_eV": {"+2": 1.54, "+1": null}, "formation_energy_with_fermi_level_in_mid_gap_eV": 2.64, "growth_for_these_energies": {"favours_the_defect": "most", "chemical_potentials_from_elements_at_0_K_eV": {"Mg": -0.53}, "in_equilibrium_with": ["the phases into which the crystal would decompose, in its place", "elemental Ge", "solid Mg₂Ge from the Materials Project"]}}, "bader_charges": {"method": "Bader's partition of r²SCAN's density in our DFT code, on VASP's structures and spins, in units of e. They are usually much smaller than formal charges.", "by_the_cell's_charge": {"+2": {"guest": 1.64, "nearest_neighbours": [{"element": "Ge", "count": 6, "mean_charge": -0.41, "in_the_perfect_crystal": -0.34}, {"element": "Si", "count": 4, "mean_charge": -0.02, "in_the_perfect_crystal": 0.34}]}}}, "second_code": {"method": "Our DFT code repeated the stable states in r²SCAN as single points on VASP's structures and spins, with its own PAW files and its own energies of the elements. It then searched each for a lower electronic state, with the spin free and the atoms held. The structures, the band edges, any change in a larger supercell and any hydrogen-like estimate are taken from the first calculation, so those aren't checked.", "formation_energy_from_the_elements_in_mid_gap": {"VASP_eV": 2.12, "dft_eV": 2.11, "difference_as_percent": -0.6}, "search_by_charge": {"+2": "It found no state more than 0.05 eV lower."}}}, "HSE06": {"method": {"name": "HSE06 supercell at one k-point, with the atoms relaxed from where r²SCAN left them after a search in PBEsol, and corrected for its size, with r²SCAN's changes of energy in a larger supercell of 128 atoms at four k-points", "program": "Our DFT code, after the semilocal runs in VASP 6.6.1, with our own scripts for the search, the relaxations and the size correction", "known_error": "As it's run here, against 9 measured levels of interstitials (all in Si or Ge), this method was 0.13 eV off on average, or 12% of the gap (28% at worst), where guessing mid-gap is 26% off. Any that it didn't find in the gap (2) count as at its edge. That missed our pass mark, since it lacked over a fifth of the levels. It gave no value for 1 more. The tests of the method as it's run here weren't blind: the calculation, and our rules for which values count, were refined after results on those cases had been seen, though nothing was fitted to them."}, "values": {"host_band_gap_eV": 1.09, "stable_charges": [2, 1, 0], "further_charges_may_be_stable": true, "transition_levels": [{"charges": "+2/+1", "above_valence_band_eV": 0.77, "below_conduction_band_eV": 0.32, "doubt": "One of its states may have a widely spread carrier, so it is less sure"}, {"charges": "+1/0", "above_valence_band_eV": null, "below_conduction_band_eV": null}]}}, "DD-RSH-CAM": {"method": {"name": "DD-RSH-CAM supercell at one k-point, with the atoms relaxed from where r²SCAN left them after a search in PBEsol, and corrected for its size, with r²SCAN's changes of energy in a larger supercell of 128 atoms at four k-points", "program": "Our DFT code, after the semilocal runs in VASP 6.6.1, with our own scripts for the search, the relaxations and the size correction", "known_error": "As it's run here, against 9 measured levels of interstitials (all in Si or Ge), this method was 0.23 eV off on average, or 20% of the gap (54% at worst), and mostly too high, where guessing mid-gap is 26% off. Any that it didn't find in the gap (2) count as at its edge. That missed our pass mark, since it lacked over a fifth of the levels. It gave no value for 1 more. The tests of the method as it's run here weren't blind: the calculation, and our rules for which values count, were refined after results on those cases had been seen, though nothing was fitted to them."}, "values": {"host_band_gap_eV": 1.01, "stable_charges": [2, 1, 0], "further_charges_may_be_stable": true, "transition_levels": [{"charges": "+2/+1", "above_valence_band_eV": 0.65, "below_conduction_band_eV": 0.36, "doubt": "One of its states may have a widely spread carrier, so it is less sure"}, {"charges": "+1/0", "above_valence_band_eV": null, "below_conduction_band_eV": null}]}}}, "agreement": "The functionals r²SCAN, HSE06 and DD-RSH-CAM agree that this defect can turn positive (a donor level), but not on its charges: in r²SCAN it is stable at a charge of +2 and +1; in HSE06 and DD-RSH-CAM at +2, +1 and 0. A level counts here however deep it is, and needn't dope the crystal. In r²SCAN a state at a disputed charge isn't counted, so that difference may not be real. Further charges may be stable in each. The one level that can be compared is (+2/+1): HSE06 and DD-RSH-CAM put it 71% and 64% of the way up their gaps, and differ by 7% of the gap. Levels that aren't settled in r²SCAN, HSE06 and DD-RSH-CAM are left out of this comparison, and may differ more. These results aren't independent: the hybrids start from r²SCAN's structures and spins, or from each other's, and try no other charge, and r²SCAN takes HSE06's band edges.", "formation_energy_from_the_elements_in_mid_gap": {"about": "The guest comes from its element at 0 K, and any atom that it replaces returns to its own, so no compound limits their chemical potentials. The Fermi level is in the middle of HSE06's gap, and each method has its own lowest charge there. The elements have r²SCAN's structures and magnetic orders in each method, but for weak moments and moves worth under 0.05 eV, and any change that r²SCAN found in a larger supercell is added in each. Unless it's noted otherwise, the r²SCAN and rev-vdW-DF2 values are VASP's, shifted by our DFT code's difference from it on single points in r²SCAN. The HSE06 value comes from the same code and supercells as its levels, with no dispersion forces. The rev-vdW-DF2 value comes from single points in VASP on r²SCAN's structures and spins, at each charge within 0.5 eV of the lowest in r²SCAN. HSE06's and rev-vdW-DF2's formation energies haven't been checked against measurements.", "r²SCAN": {"program": "VASP, shifted towards our DFT code", "charge": 2, "energy_eV": 2.11}, "HSE06": {"program": "our DFT code", "charge": 2, "energy_eV": 2.14, "by_charge_with_fermi_level_at_valence_band_top_eV": {"+2": 1.05, "+1": 1.82}}, "rev-vdW-DF2": {"program": "VASP, shifted towards our DFT code", "charge": 2, "energy_eV": 2.12}, "agreement": {"on_the_sign": "they agree", "spread_eV": 0.03, "spread_as_percent_of_the_mean_size": 1}}, "explaining_quantities": {"about": "These are for the first supercell, and the charges that came out stable, except those whose energy is only an estimate. Each functional relaxes from the last one's structure, and stops once it's predicted to gain under 8 meV more (16 in r²SCAN, after its first step), so distances may be a few hundredths of an Å off its own minimum, or still the last one's. One k-point can split bonds that should be equal, by as much as 6% for a soft centre in a narrow gap, and so a splitting of that size doesn't show a real distortion. A guest's move off its site may be false too. Orbitals are Kohn–Sham ones at the supercell's one k-point, which misses the band edges, and count from that functional's own valence-band top with no correction for the cell's charge, so they aren't transition levels. The nearest atoms needn't all be bonded.", "host_band_edges_on_r²SCAN's_structure_with_the_mean_potentials_aligned": {"r²SCAN": {"valence_band_top_eV": 0.0, "conduction_band_bottom_eV": 0.78}, "HSE06": {"valence_band_top_eV": -0.21, "conduction_band_bottom_eV": 0.89}}, "host_static_permittivity_in_r²SCAN_principal_values": [13.0, 13.0, 13.0], "r²SCAN": {"moments_and_shares": "within VASP's atomic spheres", "by_charge": {"+2": {"nearest_atoms_Å": {"Si": [2.52, 2.53, 2.53, 2.54], "Ge": [2.8, 2.82, 2.82, 2.83, 2.84, 2.86]}, "largest_move_of_a_host_atom_Å": 0.15, "the_cell's_moment_μB": 0, "highest_filled_orbital": {"eV": -0.28, "percent_on_the_guest": 0}, "lowest_empty_orbital": {"eV": 0.92, "percent_on_the_guest": 12}}}}, "HSE06": {"moments_and_shares": "Hirshfeld's and Voronoi's, in our DFT code", "by_charge": {"+2": {"nearest_atoms_Å": {"Si": [2.53, 2.53, 2.54, 2.54], "Ge": [2.81, 2.82, 2.82, 2.83, 2.84, 2.85]}, "largest_move_of_a_host_atom_Å": 0.16, "the_cell's_moment_μB": 0, "highest_filled_orbital": {"eV": -0.35, "percent_on_the_guest": 0}, "lowest_empty_orbital": {"eV": 1.27, "percent_on_the_guest": 10}}, "+1": {"nearest_atoms_Å": {"Si": [2.53, 2.53, 2.53, 2.54], "Ge": [2.81, 2.82, 2.82, 2.82, 2.82, 2.83]}, "largest_move_of_a_host_atom_Å": 0.14, "the_cell's_moment_μB": 1, "moment_on_the_guest_μB": 0.08, "highest_filled_orbital": {"eV": 0.96, "percent_on_the_guest": 10}, "lowest_empty_orbital": {"eV": 1.37, "percent_on_the_guest": 8}}}}, "DD-RSH-CAM": {"moments_and_shares": "Hirshfeld's and Voronoi's, in our DFT code", "by_charge": {"+2": {"nearest_atoms_Å": {"Si": [2.53, 2.53, 2.54, 2.54], "Ge": [2.81, 2.82, 2.82, 2.83, 2.84, 2.85]}, "largest_move_of_a_host_atom_Å": 0.16, "the_cell's_moment_μB": 0, "highest_filled_orbital": {"eV": -0.33, "percent_on_the_guest": 0}, "lowest_empty_orbital": {"eV": 1.18, "percent_on_the_guest": 10}}, "+1": {"no_atom_moved_in_this_functional": true, "nearest_atoms_Å": {"Si": [2.54, 2.54, 2.54, 2.54], "Ge": [2.81, 2.81, 2.82, 2.82, 2.82, 2.83]}, "largest_move_of_a_host_atom_Å": 0.15, "the_cell's_moment_μB": 1, "moment_on_the_guest_μB": 0.07, "highest_filled_orbital": {"eV": 0.84, "percent_on_the_guest": 9}, "lowest_empty_orbital": {"eV": 1.27, "percent_on_the_guest": 8}}}}}, "structure": {"host": {"relaxed_in": "r²SCAN", "relaxed_by": "our DFT code", "cell": {"a": 5.547}, "sites": [["Ge", "4a", 0, 0, 0], ["Si", "4c", 0.25, 0.25, 0.25]], "starting_structure": "a calculated one from the Materials Project"}, "defect_in_r²SCAN": {"supercell_vectors_Å": [[-8.32, 0.0, 8.32], [0.0, 8.32, 8.32], [-8.32, 8.32, 0.0]], "the_16_nearest_atoms_from_the_guest_by_charge_Å": {"+2": [["Si", -1.45, 1.48, 1.44], ["Si", 1.44, 1.48, -1.46], ["Si", 1.47, -1.45, 1.47], ["Si", -1.47, -1.44, -1.48], ["Ge", 0.0, -2.8, -0.01], ["Ge", 0.01, 0.02, 2.82], ["Ge", 2.82, 0.02, 0.0], ["Ge", -2.83, 0.03, -0.02], ["Ge", -0.02, 0.02, -2.84], ["Ge", -0.01, 2.86, -0.01], ["Si", -1.4, -4.14, 1.39], ["Si", 1.4, -4.14, -1.41], ["Si", -1.4, -1.37, 4.16], ["Si", -4.17, -1.37, 1.39], ["Si", 4.17, -1.37, -1.41], ["Si", 1.39, -1.37, -4.19]]}}}, "notes": {"on all the methods": ["Charges from +2 to 0 were calculated, in a supercell of 54 atoms whose images lie 11.8 Å apart. There, at one mean-value k-point, away from Γ, VASP relaxed 20 defect structures with PBEsol, and then, with r²SCAN, the best at each charge that the defect held. A relaxation stops, often at its first step in the second functional, once it is predicted to gain under 4 meV more in the first or 8 meV in the second (16 after its first step), and that gain is counted. One that runs out of steps may have up to 50 meV left. The size correction (after Kumagai and Oba) uses a static permittivity of 13.0. Of the structures in PBEsol, 12 began from random places, at a charge of +2. Where PBEsol left other forms near the best there, the lowest few were relaxed in r²SCAN too. That stage found no clearly lower state that is counted.", "Only its likeliest places and some random ones were calculated, so a lower one may have been missed.", "A guest that takes a host atom's site, and leaves that atom between the others, can count as this defect too, but the search often misses such forms. The values aren't compared with those of the two as separate defects, which may cost less.", "Only the nearest neighbours are listed, so longer bonds may be left out.", "Every value leaves out spin–orbit coupling, which in r²SCAN narrows the host's gap by 0.06 eV (7%).", "The host was relaxed with its symmetry kept. On a coarser k-mesh that both codes took, VASP's gap with the supercell's PAW files differs from our DFT code's in HSE06 by +0.009 eV (+0.9%), and in DD-RSH-CAM by +0.058 eV (+5.8%). The conduction-band bottom is set by our DFT code's gap, so depths below it from VASP's cells would change by as much against VASP's own.", "DD-RSH-CAM's share of exact exchange comes from the electronic permittivity in r²SCAN, and wasn't made self-consistent. Fitted to the screening in the random-phase approximation on r²SCAN's bands, its inverse range is 1.22 Å⁻¹.", "The search can still miss a lower structure. In 91 settled defects of a random sample, twelve further random starting structures at each charge that they held lowered the least energy at some Fermi level by over 0.1 eV in 11, in r²SCAN's first supercell. The median of those falls was 0.4 eV (17% of the gap), and the largest 1.9 eV. Counting unstable charges too, 27 of 424 states fell by over 0.1 eV. This record's values include no such further random structures.", "To scale any error here, 0.1 eV is 9.1% of this crystal's gap in HSE06. The tests and other runs of ours that the methods' notes cite mostly used earlier builds of the programs."], "on r²SCAN": ["Aligned by the mean electrostatic potential, HSE06's valence-band top lies 0.21 eV below r²SCAN's, and its conduction-band bottom 0.11 eV above r²SCAN's, whose gap is 0.78 eV with the supercell's settings. Unless it is said below, a deep level stays put while those edges move, so its depth changes by that edge's shift.", "With r²SCAN, VASP also relaxed the states that are stable or nearly so in a larger supercell, of 128 atoms whose images lie 15.7 Å apart, and corrected them likewise. That changed their energies by −0.04 eV at +2. In that cell they and the perfect crystal were last relaxed with four k-points in place of one, which by itself changed their energies by up to 0.01 eV. The results include those changes, while the structures are the first cell's. Any other charge takes the change of the nearest one that was repeated. Counting from the valence-band top, the first cell alone gave (+2/+1) not settled; (+1/0) not settled.", "The level (+2/+1) isn't settled: at a charge of +1, the search for a trapped electron found, as its lowest, one that has at most a quarter of its orbital on any one atom, and whose depth this method can't give. It isn't known whether the defect can turn negative.", "At a charge of +2, it has 4 Si at 2.53 Å and 6 Ge at 2.80 to 2.86 Å.", "These energies put the crystal 14 meV per atom above its competing phases of other formulas, which is within the functional's error, so it is taken as level with them, which narrows the chemical potentials' range or fixes them. From its element at 0 K, whatever else that would form, it costs 0.53 eV less.", "These further numbers aren't settled. At a charge of +1 the search for a trapped electron found one that is bound by 0.31 eV, but only 11% of it lies on its leading atom. The distortion that traps the electron costs 0.22 eV, so that its light would peak at 0.57 eV.", "Whether a charge more negative than +1 is stable isn't known, since that turns on an energy that this method can't give.", "These numbers aren't settled, and are only for information. With the Fermi level at the valence-band top, the formation energy came out at 2.55 eV or less at a charge of +1 and 3.62 eV or less at 0. A bound isn't a run's energy, but that of the next charge with a weakly bound carrier added.", "The chemical potentials rest on energies at 0 K in r²SCAN, by our DFT code, of the elements, the host and any competing phases, each relaxed within its symmetry and searched for lower magnetic states in small cells. Those phases were picked from lists of known and predicted crystals by earlier calculations and learned potentials' estimates, so one may have been missed. Unmeasured cells that seem to be only the host with a little of the guest weren't counted."], "on HSE06": ["Our DFT code then relaxed the perfect cell and two of the defect's structures in HSE06, on the same lattice. The perfect cell's atoms hardly moved. The valence-band top is the perfect cell's highest level, moved by HSE06's step from its k-point to the true top, and the gap of 1.1 eV is HSE06's by our DFT code.", "A carrier is widely spread in the hybrid. Such an electron's level is less sure.", "At each structure's end our DFT code searched for a lower electronic state, with the net spin free. The atoms were held in that search, so it can miss a state that is lower only once they have moved. For the states that count it found none more than 0.03 eV lower.", "With r²SCAN, VASP also relaxed the states that are stable or nearly so in a larger supercell, of 128 atoms whose images lie 15.7 Å apart, and corrected them likewise. That changed their energies by −0.04 eV at +2. In that cell they and the perfect crystal were last relaxed with four k-points in place of one, which by itself changed their energies by up to 0.01 eV. HSE06 wasn't run in that cell, and its energies at those charges are given the same changes. Any other charge takes the change of the nearest one that was repeated.", "As the Fermi level rises through the gap, the defect's charge goes from +2 to +1, then 0. (+2/+1) lies 0.77 eV above the valence-band top and 0.32 eV below the conduction-band bottom. (+1/0) isn't settled: at a charge of 0, a further electron may well be held like the one before it, but this method can't show by how much. It isn't known whether the defect can turn negative.", "Counting from the valence-band top, the study from r²SCAN's energies, in the same gap, has (+2/+1) not settled; (+1/0) not settled. Not all of that study's levels are settled.", "At a charge of +2, it has 4 Si at 2.54 Å and 6 Ge at 2.81 to 2.85 Å. At a charge of +1, with one unpaired electron and 43% of the atoms' spin on one Mg, three Si and three Ge, it has 4 Si at 2.53 Å and 6 Ge at 2.82 Å.", "The defect's own relaxation in HSE06 gained 0.00 eV at +2 and 0.01 eV at +1. At a charge of +1 a carrier has a wide orbital, which in so small a cell gains up to 0.11 eV too much by exchange with itself, so it may be bound that much less.", "The following capture's numbers are only for information, and aren't settled, since a carrier has a wide orbital, which so small a cell confines. At a charge of +1 the defect can capture a hole from the valence-band top, which frees 0.77 eV. The atoms then move, by 0.7 amu^½ Å in mass-weighted distance, and give 0.07 eV to phonons, so the emission peaks at 0.70 eV. Of that relaxation, 0.02 eV is the correction for the cell's size, mostly for the ions' polarisation beyond it. The motion and its forces are only those within the cell. They relax too little within the cell for the phonons' energy to be told from noise, but by a classical estimate the band is 0.14 eV wide at half its height at 300 K. As it came, that energy is 40 meV, for a Huang–Rhys factor of 1.7, which is only for information. The two states' parabolas cross 1.8 eV up, which is the classical barrier to capture without light. Any error in HSE06's gap passes into these energies."], "on DD-RSH-CAM": ["Our DFT code then relaxed the perfect cell and two of the defect's structures in DD-RSH-CAM, on the same lattice. The perfect cell's atoms hardly moved. The valence-band top is the perfect cell's highest level, moved by DD-RSH-CAM's step from its k-point to the true top, and the gap of 1.0 eV is DD-RSH-CAM's by our DFT code. DD-RSH-CAM's share of exact exchange falls from 100% at short range to 8% at long range, which is the inverse of the crystal's electronic permittivity, and is half way between at 0.4 Å.", "A carrier is widely spread in the hybrid. Such an electron's level is less sure.", "At each structure's end our DFT code searched for a lower electronic state, with the net spin free. The atoms were held in that search, so it can miss a state that is lower only once they have moved. For the states that count it found none more than 0.03 eV lower.", "With r²SCAN, VASP also relaxed the states that are stable or nearly so in a larger supercell, of 128 atoms whose images lie 15.7 Å apart, and corrected them likewise. That changed their energies by −0.04 eV at +2. In that cell they and the perfect crystal were last relaxed with four k-points in place of one, which by itself changed their energies by up to 0.01 eV. DD-RSH-CAM wasn't run in that cell, and its energies at those charges are given the same changes. Any other charge takes the change of the nearest one that was repeated.", "As the Fermi level rises through the gap, the defect's charge goes from +2 to +1, then 0. (+2/+1) lies 0.65 eV above the valence-band top and 0.36 eV below the conduction-band bottom. (+1/0) isn't settled: at a charge of 0, a further electron may well be held like the one before it, but this method can't show by how much. It isn't known whether the defect can turn negative.", "Counting from the valence-band top, the study from r²SCAN's energies, in HSE06's gap of 1.1 eV, has (+2/+1) not settled; (+1/0) not settled. Not all of that study's levels are settled.", "At a charge of +2, it has 4 Si at 2.54 Å and 6 Ge at 2.81 to 2.85 Å. At a charge of +1, with one unpaired electron and 39% of the atoms' spin on one Mg, three Si and three Ge, it has 4 Si at 2.54 Å and 6 Ge at 2.82 Å.", "The defect's own relaxation in DD-RSH-CAM gained 0.01 eV at +2 and 0.00 eV at +1. At a charge of +1 a carrier has a wide orbital, which in so small a cell gains up to 0.14 eV too much by exchange with itself, so it may be bound that much less.", "The following capture's numbers are only for information, and aren't settled, since a carrier has a wide orbital, which so small a cell confines. At a charge of +1 the defect can capture a hole from the valence-band top, which frees 0.65 eV. The atoms then move, by 0.6 amu^½ Å in mass-weighted distance, and give 0.04 eV to phonons, so the emission peaks at 0.61 eV. They relax too little within the cell for the phonons' energy to be told from noise, but by a classical estimate the band is 0.11 eV wide at half its height at 300 K. As it came, that energy is 40 meV, for a Huang–Rhys factor of 1.1, which is only for information. The two states' parabolas cross 2.1 eV up, which is the classical barrier to capture without light. Any error in DD-RSH-CAM's gap passes into these energies."]}, "run_times": ["HSE06 single point, with a search for lower states, in our DFT code (54 atoms): 113 s on 8 vCPUs (AMD EPYC).", "HSE06 relaxation, with a search for lower states, in our DFT code (54 atoms): 66 s on 8 vCPUs (AMD EPYC).", "HSE06 band edges of the host in our DFT code (2 atoms): 5 s on 16 vCPUs (AMD EPYC).", "HSE06 relaxation, with a search for lower states, in our DFT code, 2 runs (55 atoms): 16 to 34 s each on one H200.", "DD-RSH-CAM single point, with a search for lower states, in our DFT code (54 atoms): 104 s on 8 vCPUs (AMD EPYC).", "DD-RSH-CAM relaxation, with a search for lower states, in our DFT code (54 atoms): 64 s on 8 vCPUs (AMD EPYC).", "DD-RSH-CAM band edges of the host in our DFT code (2 atoms): 7 s on 16 vCPUs (AMD EPYC).", "DD-RSH-CAM relaxation, with a search for lower states, in our DFT code (55 atoms): 19 s on one H200.", "DD-RSH-CAM relaxation, with a search for lower states, in our DFT code (55 atoms): 31 s on one H100.", "HSE06 single point, with a search for lower states, in our DFT code (55 atoms): 15 s on one H200.", "DD-RSH-CAM single point, with a search for lower states, in our DFT code (55 atoms): 17 s on one H200.", "HSE06 single point of a reference in our DFT code (2 atoms): 17 s on 8 vCPUs (AMD EPYC).", "r²SCAN single point, with a search for lower states, in our DFT code, 2 runs (54 to 55 atoms): 35 to 52 s each on 8 vCPUs (AMD EPYC).", "r²SCAN single point of a reference in our DFT code (2 atoms): 6 s on 8 vCPUs (Intel Xeon)."]}